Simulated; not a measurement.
{"fragment": "CH2C(CH)CH2", "formula": "C4H5", "face": "ε-TaN(10-11)", "about": "Part of a network of reactions for the thermal atomic layer deposition of TaN on itself. The slab was cut from the crystal at rev-vdW-DF2's lattice (a = 5.210, c = 2.913 Å), and is 9.2 Å thick, with its lowest 58% of atoms held and N outermost. In rev-vdW-DF2 it had the lowest surface energy of 12 endings with the film's own formula, of 4 low-index faces that aren't polar, each in its smallest cell. In rev-vdW-DF2's tests of this slab with Cl, CO and an adatom, a finer k-mesh than the energies' moved an energy of adsorption by up to 0.02 eV (0.7%), a wider cell (where the site was the same) by 0.006 eV (0.3%), and more held layers by 0.03 eV (1.1%), where the percentages are of those energies' mean size. Vibrations are taken on a rigid slab, so by the reduced mass the stretch of a bond to one of its N, other than H's, can be a quarter or more too low. The film is taken to be this form of the crystal, though it may grow in another, or be amorphous.", "method": "Plane-wave PAW DFT. rev-vdW-DF2 made the structures and vibrations, from starts that learned potentials proposed, and r²SCAN+rVV10, optB88-vdW and RPBE are single points on those structures. optB88-vdW is close kin to rev-vdW-DF2, so their agreement shows little, and RPBE has no dispersion, so it binds large fragments too weakly. A star marks what is adsorbed. Each fragment is alone in its cell on a clean face, where a film that grows is crowded and rough. Energies are electronic, with no zero-point energy unless they say so. The slab is Ta48N48, with its lowest 56 atoms held, in a cell of 1.12 nm² by 25 Å, with a dipole correction. Its k-mesh is 2×2 shifted for structures and 3×3 shifted for energies, which are extrapolated from a Gaussian smearing of 0.2 eV. Each energy had a search for lower electronic states. rev-vdW-DF2's also tested for a magnet, and the other methods have spin only where it found one. Free molecules and solids were relaxed in rev-vdW-DF2 too, in cells and meshes of their own, and each method has one cutoff for them and the slab. Atoms count as bonded within 1.22 times the sum of their covalent radii plus 0.1 Å, and hollows of different stacking aren't told apart. Wavenumbers are with the slab held still, so by the reduced mass the stretch of a bond to one of its atoms is too low, by up to about half where that atom is much the lighter.", "search": "The learned potential PET-MAD relaxed 112 starts, which were made by docking it at random sites. It then tried 64 changes to the lowest. Another learned potential relaxed 144 more starts. DFT relaxed 5 of the proposed structures.", "known_errors": ["Against 9 binding energies of H, O and small molecules on Ru, Rh and Ir, derived from measurements, the mean absolute error was 0.33 eV (29% of the mean size) in rev-vdW-DF2, 0.49 (43%) in r²SCAN+rVV10, 0.33 (29%) in optB88-vdW and 0.29 (25%) in RPBE. In rev-vdW-DF2, all of them were too strong. RPBE's error is mostly that of NH₃ and two alkanes, which it binds too weakly or not at all. In rev-vdW-DF2, 7 differences between them of over 0.2 eV (0.61 on average) were 25% off, and 100% had the right sign. So rev-vdW-DF2 missed our pass mark (0.2 eV and 25%, with differences under 50% off and 85% right in sign). Trends between faces are barely tested. No measured case had a halogen, a precursor or a large ligand, or was on Mo or a compound.", "A random 75 early fragments were searched again, about three times as hard and from another seed. In rev-vdW-DF2 that found a state over 0.1 eV lower (3% of a mean formation energy) in 6 of them, by at most 0.8 eV. The larger ones among them had had about 50 to 65 starts on PET-MAD, where later ones have 112."], "first_starts_that_became_something_else_on_PET-MAD": {"cyclo[C(CH2)CH2CH]*": 7, "cyclo[C(CH)CH2CH2]*": 3}, "formation_energy_eV": {"reaction": "4 CH4(g) → CH2C(CH)CH2* + 5.5 H2(g)", "rev-vdW-DF2": 2.54, "r²SCAN+rVV10": 2.77, "optB88-vdW": 2.47, "RPBE": 4.07, "range": "1.60 eV, 54% of their mean size (0.30 eV without RPBE)", "signs": "agree"}, "in_rev-vdW-DF2": {"bonded": "C to 2 Ta; C to 1 Ta (×3)", "bonds_to_the_slab_Å": {"C1–Ta(s)": [2.15, 2.27], "C3–Ta(s)": [2.43], "C4–Ta(s)": [2.29], "C7–Ta(s)": [2.35]}, "own_bonds_Å": {"C1–H2": 1.1, "C1–C3": 1.45, "C3–C4": 1.46, "C4–H5": 1.1, "C4–H6": 1.1, "C3–C7": 1.42, "C7–H8": 1.09, "C7–H9": 1.1}, "bader_charge_e": -1.27, "bader_charges_e": {"C1": -0.66, "H2": 0.01, "C3": -0.08, "C4": -0.33, "H5": -0.02, "H6": 0.03, "C7": -0.29, "H8": 0.03, "H9": 0.05}, "work_function_eV": {"clean": 4.28, "with_it": 4.3}, "d_band_centre_of_the_bonded_atoms_when_clean_eV": 0.94, "largest_move_of_a_slab_atom_Å": 0.16, "wavenumbers_cm-1": "116 162 249 345 378 411 472 569 602 637 667 731 815 883 937 974 1023 1134 1297 1303 1392 1430 2885 2964 3006 3020 3099", "poses_and_their_eV_above_it_on_the_structures_mesh": [["C to 2 Ta; C to 1 Ta (×3)", 0.0], ["C to 2 Ta; C to 1 Ta (×2)", 0.06], ["C to 2 Ta (×2); C to 1 Ta", 0.24], ["C to 1 N and 1 Ta; C to 1 Ta (×2); C to 2 Ta; H to 1 Ta", 0.44], ["C to 1 N and 1 Ta; C to 1 Ta (×2); C to 2 Ta; H to 1 Ta", 0.47]], "structure_Å": "C1 0.00 0.00 0.72; H2 0.83 0.47 1.27; C3 -1.26 0.15 1.42; C4 -2.26 -0.91 1.33; H5 -1.79 -1.90 1.52; H6 -3.12 -0.77 1.99; C7 -1.58 1.47 1.83; H8 -2.56 1.69 2.25; H9 -0.76 2.11 2.17; Ta(s) 0.38 -0.99 -1.16; Ta(s) -0.95 1.71 -0.42; Ta(s) -3.14 -0.98 -0.78"}, "run_times": ["a search for a fragment's poses with the learned potential PET-MAD (105 atoms): 482 s on 16 vCPUs (Intel Xeon).", "relaxations with a learned potential, and not DFT (105 atoms): 21 s on one shared H100.", "rev-vdW-DF2 relaxation of a slab, 6 runs (96 to 105 atoms): 72 to 234 s each on 16 vCPUs (AMD EPYC, Intel Xeon).", "rev-vdW-DF2 single point on a slab, with a search for lower electronic states, 4 runs (96 to 105 atoms): 51 to 1,028 s each on 16 vCPUs (AMD EPYC, Intel Xeon).", "r²SCAN+rVV10 single point on a slab, with a search for lower electronic states, 2 runs (96 to 105 atoms): 398 to 514 s each on 16 vCPUs (Intel Xeon).", "optB88-vdW single point on a slab, with a search for lower electronic states, 2 runs (96 to 105 atoms): 78 to 97 s each on 16 vCPUs (AMD EPYC).", "RPBE single point on a slab, with a search for lower electronic states, 2 runs (96 to 105 atoms): 153 to 307 s each on 16 vCPUs (Intel Xeon).", "rev-vdW-DF2 force constants of an adsorbate by finite differences in the DFT code, 2 runs (105 atoms): 674 to 1,494 s each on 16 vCPUs (AMD EPYC, Intel Xeon)."]}